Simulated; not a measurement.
{"formula": "AlS", "space_group": "C2/m", "property": "relaxed structure and formation energy", "method": {"name": "r²SCAN+rVV10", "program": "dft", "known_error": "On layered crystals in our tests, it missed measured formation enthalpies by 0.08 eV per atom and volumes by 1.9% on average. Its competing phases and elements may have used any of our builds. Put on one zero, their energies agreed within 0.13 meV per atom in nine of ten, but about one magnetic run in fifty ended in another state."}, "notes": ["The hull is built from a list of measured and predicted phases of these elements, in the same method. Most of those were relaxed by a learned potential and then loosely by DFT, which in a few left the potential's cell as it was.", "The formation energy is relative to fcc Al and orthorhombic S₈.", "The gap in r²SCAN+rVV10 is typically 20 to 30% too narrow, by our tests."], "caution": "Some of these results are doubtful; see the notes after them.", "structure": {"cell": {"a": 10.083, "b": 3.593, "c": 5.192, "beta": 107.68}, "sites": [["Al", "4i", 0.1168, 0, 0.4455], ["S", "4i", 0.3308, 0, 0.7878]], "relaxed_in": "r²SCAN+rVV10", "before_relaxation": {"source": "a calculated one from the Alexandria database", "space_group": "C2/m", "cell": {"a": 9.918, "b": 3.613, "c": 6.491, "beta": 104.94}, "sites": [["Al", "4i", 0.1188, 0, 0.4535], ["S", "4i", 0.3243, 0, 0.7341]]}}, "values": {"formation_energy_eV_per_atom": -0.951, "energy_above_hull_meV_per_atom": 99, "cohesive_energy_eV_per_atom": 4.36, "band_gap_eV": 2.0, "gap_is_direct": false, "least_direct_gap_eV": 2.96, "density_g_per_cm3": 2.19, "volume_Å3_per_atom": 22.4, "magnetic_order": "none", "dimensions_of_bonding": 2, "is_polar": false, "nearest_neighbours_Å": {"Al–S": 2.32}, "neighbours": {"Al": "3 S (2 at 2.32 and 1 at 2.34 Å) and 1 Al at 2.58 Å [AlS₃, with angles of 95 and 102°]", "S": "3 Al (2 at 2.32 and 1 at 2.34 Å)"}, "lowest_mixture_of_other_formulas": [{"formula": "Al2S3", "space_group": "I4_1/amd", "share_of_atoms": 0.833, "formation_energy_eV_per_atom": -1.26, "structure_is_from": "the Materials Project"}, {"formula": "Al", "share_of_atoms": 0.167}], "energy_above_that_mixture_meV_per_atom": 99}, "notes_on_the_results": {"notes": ["DFT reaches this structure both by itself and after a learned potential has taken the relaxation's first steps. No distortion of lower symmetry was looked for, except any that an order of spins or orbitals brings, so the crystal may be unstable against one.", "The crystal's relaxation moved far from the starting structure.", "Through its 3 S, Al shares edges with 2 Al, and corners with 2 Al (Al–S–Al 102°).", "The strongest bonds, judged by their lengths, form layers, and the shortest contact between those is S–S at 3.45 Å.", "Another structure of this formula, one built by analogy with a form of GaS, in space group P6_3/mmc, lies 60 meV per atom below the crystal. That structure has a formation energy of −1.011 eV per atom and 21.9 Å³ per atom, and is listed with 8 atoms in its primitive cell. On its own mesh of k-points, that structure's gap is 1.7 eV in r²SCAN+rVV10.", "No moments survive from a start with parallel spins.", "The band gap is indirect, from the zone-boundary point k = (1, 0, 0) to a point near k = (0.08, 0, 0.19). The least direct gap lies at the zone-boundary point k = (1, 0, 0). Here k is in the reciprocal axes of the conventional cell."]}, "run_times": {"relaxation_and_ground_state": ["The learned potential PET-MAD, first guess at the structure, which DFT may not use (4 atoms): 14 s on 4 vCPUs (AMD EPYC).", "r²SCAN+rVV10 single point, 2 runs (4 atoms, 100 k-points, spin-polarised): 8 to 11 s each on 4 vCPUs.", "r²SCAN+rVV10 relaxation, 4 runs (4 atoms): from 6 s (120 k-points, 3 steps) to 11 s (100 k-points, 9 steps) on 4 vCPUs (Intel Xeon), summing to 32 s.", "r²SCAN+rVV10 relaxation (4 atoms, 432 k-points, 3 steps): 7 s on 16 vCPUs (Intel Xeon).", "r²SCAN+rVV10 single point with band energies, 3 runs (4 atoms, 120 k-points): from 4 s (bands at 10 k-points) to 17 s (bands at 197 k-points) on 4 vCPUs (Intel Xeon), summing to 26 s.", "Together these used 7.9 vCPU-minutes."]}}